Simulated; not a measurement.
{"reaction": "HfBr4 + HF → HfFBr3 + HBr", "what": "Exchange of Br in hafnium tetrabromide with HF, in the gas", "about": "Each species is calculated as one uncharged molecule in vacuum, in its lowest form found, whatever its form in a real solid, liquid or vapour. Molecules are chosen to fill series, and some have never been made.", "series": ["Exchange of Br in MBr4 with HF, in the gas", "Exchange of X in HfX4 with HF, in the gas", "Exchange of Br in HfBr4 with a co-reactant, in the gas"], "method": {"program": "The DFT code, in Gaussian basis sets, with all electrons and scalar relativity (X2C).", "structures": "Shapes, conformers and spins were searched with the learned potential OrbMol-v2. The lowest few of each spin were then relaxed in PBE0-D3(BJ), which also gave the harmonic vibrations. That used x2c-TZVPPall on C and H, and the energies' basis on other atoms.", "energies": "Single points on those structures, each with a search for lower electronic states, in x2c-TZVPPall (quadruple zeta from K on) with added diffuse functions, and with no counterpoise correction. Open shells are unrestricted, and so is a singlet where that lowers it. Each species has the spin that is lowest in ωB97M-V, which is the main method. ωB97M(2) is a double hybrid.", "CCSD(T)": "On restricted Hartree–Fock orbitals, in x2c-TZVPPall, plus MP2's change on going to x2c-QZVPPall with added diffuse functions. Hf to Hg instead have cc-pwCVTZ-PP and cc-pwCVQZ-PP, with core potentials. The valence is correlated, with any shells just under it, and the rest is frozen. It isn't extrapolated to a complete basis.", "thermal_terms": "An ideal gas at 1 bar, of rigid rotors with PBE0-D3(BJ)'s unscaled harmonic vibrations. The entropy of modes under about 100 cm⁻¹ is damped by Grimme's formula. Only one conformer counts, so entropies and free energies of floppy molecules are rough. All the methods share these terms, and the spin–orbit shift.", "charges_and_bond_orders": "Intrinsic charges and spin populations come from the DFT code's own form of intrinsic atomic orbitals, and bond orders are Wiberg–Mayer indices in similar orbitals.", "spin_orbit_coupling": "Its shift is that of self-consistent two-component PBE0, in a triple-zeta basis with spin–orbit core potentials on heavy atoms. A light degenerate radical has its first-order lowering instead, and a free F, Cl or Br atom has its hydride's shift plus that lowering (an atom's from the DFT code's built-in PBE atom)."}, "check_against_measurements": "On 30 measured exchange enthalpies (nearly all the mean, per ligand, of replacing all of a centre's halides, methyls or hydrides with HF or water), ωB97M-V is off by a mean of 5 kJ/mol (11%), and passes the marks that were set beforehand. Its changes between like molecules are 19% off, and 58 of the 58 clear ones have the right sign. The other methods' mean errors are PBE0-D3(BJ) 15% on 32, r²SCAN-D4 10% on 32, ωB97M(2) 9.7%, CCSD(T) 7.6%. Cases that the two ωB97M functionals were probably fitted to don't count for those.", "check_of_the_search": "Of 139 random reactions that were searched again, with 2.5 times the effort and other random starts, 0 of 263 species and 2 of 32 saddles came out over 4 kJ/mol lower. The largest fall in a barrier was 41 kJ/mol (13%). The reaction enthalpies moved by a mean of 0.1 kJ/mol (0.04%). That leaves out 1 whose repeat hadn't ended.", "products_less_reactants": {"enthalpy_at_298_K_kJ_per_mol": {"ωB97M-V": -26.4, "PBE0-D3(BJ)": -16.8, "r²SCAN-D4": -27.5, "ωB97M(2)": -17.4, "CCSD(T)": -23.1}, "agreement": "The 5 values agree on its sign. They span 11 kJ/mol, or 41% of ωB97M-V's.", "its_parts_kJ_per_mol": {"ωB97M-V electronic energy": -19.7, "spin–orbit shift": 0.5, "PBE0-D3(BJ) zero-point energy": -5.6, "heating to 298 K": -1.6}, "PBE0-D3(BJ)_entropy_at_298_K_J_per_mol_K": 20, "ωB97M-V_Gibbs_energy_at_1_bar_kJ_per_mol": {"298 K": -32, "500 K": -38, "700 K": -43}, "D3(BJ)_dispersion's_part_of_PBE0's_value_kJ_per_mol": 5.6}, "barrier": {"path": "One step, in the reactant's spin, in which one molecule of the co-reactant binds to the centre, and passes a hydrogen to the leaving ligand's donor atom. No other mechanism was searched, and one may be faster. Any complex of the two reactants isn't calculated here. Where a Lewis acid meets a base such as NH3 or H2O, the barrier from their complex can be higher by 100 kJ/mol or more.", "search": "It's the lowest found in 16 tries with the learned potential OrbMol-v2, refined in PBE0-D3(BJ). It was followed downhill to both sides in PBE0-D3(BJ) too.", "check_against_measurements": "This kind of step is unchecked, as the check had no such case. A check on 9 measured activation energies (of β-hydride elimination from alkyls of B, Al and Ga, and of the decay of SiH4, Si2H6 and GeH4) missed its marks, as only 5 gave a saddle in PBE0. With ωB97M-V added for such saddles, 9 of the same cases give one, and ωB97M-V is off by a mean of 10 kJ/mol (6.3%), and most on Si2H6, whose saddle lies under its products. Its changes between like molecules are 83% off, and too few are clear for a verdict.", "from_the_separate_reactants_to_the_saddle_without_tunnelling": {"enthalpy_at_298_K_kJ_per_mol": {"ωB97M-V": 3.8, "PBE0-D3(BJ)": 3.4, "r²SCAN-D4": -8.1, "ωB97M(2)": 10.7, "CCSD(T)": 9.1}, "agreement": "The 5 values disagree on its sign. They span 19 kJ/mol.", "its_parts_kJ_per_mol": {"ωB97M-V electronic energy": 13.8, "spin–orbit shift": 0.7, "PBE0-D3(BJ) zero-point energy": -5.8, "heating to 298 K": -4.9}, "PBE0-D3(BJ)_entropy_at_298_K_J_per_mol_K": -126, "ωB97M-V_Gibbs_energy_at_1_bar_kJ_per_mol": {"298 K": 41, "500 K": 68, "700 K": 94}, "D3(BJ)_dispersion's_part_of_PBE0's_value_kJ_per_mol": -5.7}, "saddle_in_PBE0-D3(BJ)": {"imaginary_wavenumber_cm⁻¹": 473, "breaking": [{"bond": "F–H", "length_Å": 1.233, "order": 0.29}, {"bond": "Hf–Br", "length_Å": 2.829, "order": 0.41}], "forming": [{"bond": "Br–H", "length_Å": 1.62, "order": 0.58}, {"bond": "Hf–F", "length_Å": 2.059, "order": 0.48}], "moving_hydrogen's_intrinsic_charge_e": 0.3, "centre's_intrinsic_charge_e": 1.2, "atoms_Å": "Hf 0.000 0.000 0.000; Br -1.838 -1.329 -0.929; Br 1.964 -1.115 -0.979; Br -1.724 2.176 0.547; Br 0.301 -0.472 2.386; F 0.596 1.781 -0.842; H -0.388 2.342 -0.354"}}, "rates": {"method": "Transition-state theory for this one path, with no tunnelling or recrossing, for a free precursor molecule in 100 Pa of the co-reactant. It's capped where the step or its reverse would outrun the collisions of hard spheres 5 Å across. Where the two bind by over about 90 kJ/mol, most of the precursor can be held as their complex, and reacts more slowly than this. It's the forward rate alone, in the high-pressure limit, so a small molecule at a reactor's pressure can be far slower, and a surface far faster. The rates aren't checked against measurements, and an error of 10 kJ/mol changes one 8-fold at 300 °C. The methods share their entropies, whose error can be tenfold too, and isn't in the spread.", "200 °C": {"log10_of_the_rate_per_s": {"ωB97M-V": 2.9, "PBE0-D3(BJ)": 3.0, "r²SCAN-D4": 4.2, "ωB97M(2)": 2.2, "CCSD(T)": 2.3}, "spread_across_methods_in_powers_of_ten": 2.1, "in_ωB97M-V": {"set_by": "the saddle", "ΔH_kJ_per_mol": 3, "log10_of_the_prefactor_of_exp(−ΔH/RT)_per_s": 3.3}}, "300 °C": {"log10_of_the_rate_per_s": {"ωB97M-V": 3.0, "PBE0-D3(BJ)": 3.1, "r²SCAN-D4": 4.1, "ωB97M(2)": 2.4, "CCSD(T)": 2.6}, "spread_across_methods_in_powers_of_ten": 1.7, "in_ωB97M-V": {"set_by": "the saddle", "ΔH_kJ_per_mol": 3, "log10_of_the_prefactor_of_exp(−ΔH/RT)_per_s": 3.4}}, "400 °C": {"log10_of_the_rate_per_s": {"ωB97M-V": 3.1, "PBE0-D3(BJ)": 3.2, "r²SCAN-D4": 4.1, "ωB97M(2)": 2.6, "CCSD(T)": 2.7}, "spread_across_methods_in_powers_of_ten": 1.5, "in_ωB97M-V": {"set_by": "the saddle", "ΔH_kJ_per_mol": 4, "log10_of_the_prefactor_of_exp(−ΔH/RT)_per_s": 3.4}}}, "species": [{"species": "HfBr4", "name": "hafnium tetrabromide", "formula": "Br4Hf", "spin": "singlet", "starts_relaxed": {"by the learned potential": 16, "by DFT, until clearly higher": 3}, "in_PBE0-D3(BJ)": {"bonds_to_the_centre": [{"ligand": "Br", "count": 4, "distances_Å": {"Hf–Br": 2.448}, "bond_order": 1.13, "relaxed_force_constant_N_per_m": 223, "ligand's_intrinsic_charge_e": -0.26}], "angles_degrees": {"Br–Hf–Br": [109, 110]}, "centre's_charge_e": {"intrinsic": 1.05, "Bader": 2.27}, "dipole_moment_D": 0.0, "highest_filled_level_eV": -8.84, "orbital_gap_eV": 6.58, "zero_point_energy_kJ_per_mol": 8.3, "entropy_at_298_K_J_per_mol_K": 402, "strongest_harmonic_infrared_bands_[cm⁻¹,km/mol]": [[275, 135]], "atoms_Å": "Hf 0.000 0.000 0.000; Br -1.621 -1.117 -1.455; Br 2.182 0.061 -1.109; Br -0.751 2.286 0.452; Br 0.190 -1.232 2.108"}}, {"species": "HF", "name": "hydrogen fluoride", "formula": "HF", "smiles": "F", "spin": "singlet"}, {"species": "HfFBr3", "name": "tribromofluorohafnium", "formula": "Br3FHf", "spin": "singlet", "starts_relaxed": {"by the learned potential": 16, "by DFT, until clearly higher": 3}, "in_PBE0-D3(BJ)": {"bonds_to_the_centre": [{"ligand": "F", "count": 1, "distances_Å": {"Hf–F": 1.868}, "bond_order": 0.9, "relaxed_force_constant_N_per_m": 454, "ligand's_intrinsic_charge_e": -0.45}, {"ligand": "Br", "count": 3, "distances_Å": {"Hf–Br": 2.457}, "bond_order": 1.1, "relaxed_force_constant_N_per_m": 220, "ligand's_intrinsic_charge_e": -0.29}], "angles_degrees": {"Br–Hf–Br": [110], "Br–Hf–F": [109]}, "centre's_charge_e": {"intrinsic": 1.31, "Bader": 2.42}, "dipole_moment_D": 0.29, "highest_filled_level_eV": -8.86, "orbital_gap_eV": 6.8, "zero_point_energy_kJ_per_mol": 11.6, "entropy_at_298_K_J_per_mol_K": 398, "strongest_harmonic_infrared_bands_[cm⁻¹,km/mol]": [[134, 5], [244, 4], [278, 107], [677, 104]], "atoms_Å": "Hf 0.000 0.000 0.000; F -0.153 1.333 -1.300; Br 1.173 0.932 1.948; Br 1.275 -1.878 -0.942; Br -2.255 -0.739 0.640"}}, {"species": "HBr", "name": "hydrogen bromide", "formula": "HBr", "smiles": "Br", "spin": "singlet"}], "run_times": ["search over shapes, conformers and spins, with the learned potential OrbMol-v2, 4 runs (2 to 5 atoms): 10 to 16 s each on 4 vCPUs (AMD EPYC).", "PBE0-D3(BJ) relaxations and vibrations, in the DFT code, 2 runs (5 atoms): 403 to 423 s each on 8 vCPUs (AMD EPYC).", "single points in four functionals, with PBE0's charges and bond orders, in the DFT code, 3 runs (5 to 7 atoms): 56 to 90 s each on 8 vCPUs (AMD EPYC).", "PBE0-D3(BJ) relaxations and vibrations, in the DFT code, 2 runs (2 atoms): 4 to 6 s each on 4 vCPUs (AMD EPYC).", "single points in four functionals, with PBE0's charges and bond orders, in the DFT code, 2 runs (2 atoms): 9 to 10 s each on 4 vCPUs (AMD EPYC).", "PBE0 single points without and with spin–orbit coupling, in the DFT code, 4 runs (2 to 5 atoms): 3 to 11 s each on 4 vCPUs (AMD EPYC).", "CCSD(T) in a triple-zeta basis, and MP2 in a quadruple-zeta one, in the DFT code, 3 runs (5 to 7 atoms): 83 to 200 s each on 16 vCPUs (AMD EPYC).", "CCSD(T) in a triple-zeta basis, and MP2 in a quadruple-zeta one, in the DFT code, 2 runs (2 atoms): 3 s each on 4 vCPUs (AMD EPYC).", "search for the saddle point, with the learned potential OrbMol-v2 (7 atoms): 71 s on 4 vCPUs (AMD EPYC).", "PBE0-D3(BJ) saddle search and vibrations, in the DFT code (7 atoms): 715 s on 8 vCPUs (AMD EPYC).", "PBE0 single points without and with spin–orbit coupling, in the DFT code (7 atoms): 11 s on 8 vCPUs (AMD EPYC)."]}